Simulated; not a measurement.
{"formula": "AlAs", "space_group": "F-43m", "property": "the optical frequencies, with the atoms that move in each", "method": {"name": "lattice dynamics at Γ, starting from the crystal as relaxed in BLYP", "program": "our DFT code", "run_in": "BLYP", "as_run": ["Our DFT code calculated the vibrations at Γ by perturbation theory in BLYP, for the relaxed crystal."], "in_general": "The harmonic frequencies at the zone centre of the primitive cell are calculated in the ground state's own method and magnetic order, for a metal or an insulator. They leave out the longitudinal shift, anharmonicity and the rest of the zone, so they can't show that a crystal is stable. Against 15 or more crystals' measurements, r²SCAN's and HSE06's highest frequency was typically 2 or 3% off, more if soft. Our DFT code gives the force constants, or VASP the forces on displaced atoms, from which our own scripts take them. The scripts impose the crystal's symmetry and the acoustic sum rule, and find the modes."}, "notes": ["Our DFT code calculated the vibrations at Γ by perturbation theory in BLYP, for the relaxed crystal."], "values": {"lowest_optical_vibration_at_Γ_in_cm⁻¹": 333, "highest_vibration_at_Γ_without_the_longitudinal_shift_in_cm⁻¹": 333}, "structure": {"cell": {"a": 5.796}, "sites": [["Al", "4a", 0, 0, 0], ["As", "4c", 0.25, 0.25, 0.25]], "relaxed_in": "BLYP", "starting_structure": "a measured one from the Crystallography Open Database"}, "notes_on_the_results": {"notes": ["Optical vibrations at Γ in cm⁻¹: 333 (×3). Its kinetic energy is 74% Al and 26% As. In a polar crystal these are the transverse frequencies.", "Each element's frequency in cm⁻¹, if one of its atoms moved in every primitive cell, all in step, with the other atoms held, as a root mean square over sites and directions: Al 286 and As 171. The root mean square of all the frequencies at Γ, with the three acoustic ones as zero, is 236 cm⁻¹."]}, "run_times": {"this_calculation": ["Our DFT code, BLYP DFPT Γ-point phonons with their ground state (2 atoms, 7×7×7 k-mesh): 3 s on 4 vCPUs (Intel Xeon)."]}}